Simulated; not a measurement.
{"formula": "Ba4Ag2N", "space_group": "P2_1/m", "property": "relaxed structure and formation energy", "method": {"name": "r²SCAN", "program": "dft", "known_error": "On alloys and other crystals with few anions or none in our tests, it missed measured formation enthalpies by 0.05 eV per atom and volumes by 1.5% on average. Its competing phases and elements may have used any of our builds. Put on one zero, their energies agreed within 0.13 meV per atom in nine of ten, but about one magnetic run in fifty ended in another state."}, "notes": ["A learned potential took the relaxation's first steps, and DFT finished it. No distortion of lower symmetry was looked for, except any that an order of spins or orbitals brings, so the crystal may be unstable against one.", "The hull is built from a list of measured and predicted phases of these elements, in the same method. Most of those were relaxed by a learned potential and then loosely by DFT, which in a few left the potential's cell as it was.", "In our tests the cohesive energies of 22 transition metals missed by 0.4 eV per atom on average, and a compound carries its elements' errors in proportion.", "The states at the Fermi level are averaged over about 0.1 eV.", "A label such as Ba1 counts that element's sites, in the structure's order.", "The formation energy is relative to bcc Ba, fcc Ag and N₂ molecules.", "Our list of phases has no other structure of this formula, so none was compared."], "caution": "Some of these results are doubtful; see the notes after them.", "structure": {"cell": {"a": 7.866, "b": 7.935, "c": 9.445, "beta": 107.34}, "sites": [["Ba", "2e", 0.0727, 0.25, 0.3653], ["Ba", "2e", 0.0906, 0.25, 0.9274], ["Ba", "4f", 0.4717, 0.0124, 0.25], ["Ag", "2e", 0.7173, 0.25, 0.0547], ["Ag", "2e", 0.7518, 0.25, 0.5615], ["N", "2e", 0.2614, 0.25, 0.1949]], "relaxed_in": "r²SCAN", "before_relaxation": {"source": "a calculated one from the Alexandria database", "space_group": "P2_1/m", "cell": {"a": 7.949, "b": 8.002, "c": 9.533, "beta": 107.48}, "sites": [["Ba", "2e", 0.0749, 0.25, 0.3672], ["Ba", "2e", 0.0895, 0.25, 0.9248], ["Ba", "4f", 0.4756, 0.0122, 0.2505], ["Ag", "2e", 0.7174, 0.25, 0.054], ["Ag", "2e", 0.7491, 0.25, 0.5619], ["N", "2e", 0.2609, 0.25, 0.1939]]}}, "values": {"formation_energy_eV_per_atom": -0.337, "energy_above_hull_meV_per_atom": 69, "cohesive_energy_eV_per_atom": 3.0, "band_gap_eV": 0.0, "states_at_fermi_level_per_eV_per_atom": 0.58, "unenhanced_sommerfeld_coefficient_mJ_per_K2_per_mol_of_atoms": 1.37, "density_g_per_cm3": 4.6, "volume_Å3_per_atom": 40.2, "magnetic_order": "ferromagnetic", "kind_of_order_is_decided_in_this_method": false, "net_moment_μB_per_formula_unit": 0.32, "dimensions_of_bonding": 3, "is_polar": false, "nearest_neighbours_Å": {"Ba–N": 2.46, "Ba–Ag": 3.4}, "neighbours": {"Ba1": "1 N at 2.49 Å, 4 Ag (1 at 3.40, 1 at 3.55 and 2 at 4.19 Å) and 3 Ba (2 at 4.08 and 1 at 4.18 Å)", "Ba2": "1 N at 2.48 Å, 4 Ag (1 at 3.49, 1 at 3.68 and 2 at 4.23 Å) and 3 Ba (2 at 4.05 and 1 at 4.18 Å)", "Ba3": "1 N at 2.46 Å and 4 Ag at 3.50 to 3.63 Å", "Ag1": "8 Ba (6 at 3.40 to 3.58 and 2 at 4.23 Å)", "Ag2": "8 Ba (6 at 3.53 to 3.68 and 2 at 4.19 Å)", "N": "4 Ba (2 at 2.46, 1 at 2.48 and 1 at 2.49 Å) [NBa₄ tetrahedron, angles 100 to 114°]"}, "shortest_distances_of_other_pairs_Å": {"Ba–Ba": 3.77}, "lowest_mixture_of_other_formulas": [{"formula": "BaAg", "space_group": "Pnma", "share_of_atoms": 0.571, "formation_energy_eV_per_atom": -0.267, "structure_is_from": "the Materials Project"}, {"formula": "Ba2N", "space_group": "R-3m", "share_of_atoms": 0.429, "formation_energy_eV_per_atom": -0.59, "structure_is_from": "the Materials Project"}], "energy_above_that_mixture_meV_per_atom": 69}, "notes_on_the_results": {"notes": ["The magnetic order is undecided, since no order with opposed spins was tried. DFT often gives a metal weak moments that the real one lacks, so this one's may not be real."]}, "run_times": {"relaxation_and_ground_state": ["The learned potential PET-MAD, first guess at the structure, which DFT may not use (14 atoms): 17 s on 4 vCPUs (AMD EPYC).", "r²SCAN single point, 2 runs (14 atoms): 29 s (60 k-points, light settings) and 88 s (3×3×3 k-mesh, spin-polarised) on 4 vCPUs (Intel Xeon).", "r²SCAN single point, 2 runs (14 atoms, 60 k-points, spin-polarised, light settings): 8 to 11 s each on 16 vCPUs (AMD EPYC).", "r²SCAN relaxation, 3 runs (14 atoms): from 29 s (160 k-points, 3 steps) to 69 s (72 k-points, spin-polarised, 6 steps) on 16 vCPUs (Intel Xeon), summing to 2.7 min.", "r²SCAN single point with band energies (14 atoms, 160 k-points, bands at 152 k-points, spin-polarised): 44 s on 16 vCPUs (AMD EPYC).", "Together these used 68 vCPU-minutes."]}}